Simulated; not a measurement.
{"formula": "Ti2CBr2", "space_group": "R-3m", "property": "relaxed structure and formation energy", "method": {"name": "r²SCAN+rVV10", "program": "dft", "known_error": "On layered crystals in our tests, it missed measured formation enthalpies by 0.08 eV per atom and volumes by 1.9% on average. Its competing phases and elements may have used any of our builds. Put on one zero, their energies agreed within 0.13 meV per atom in nine of ten, but about one magnetic run in fifty ended in another state."}, "notes": ["The hull is built from a list of measured and predicted phases of these elements, in the same method. Most of those were relaxed by a learned potential and then loosely by DFT, which in a few left the potential's cell as it was.", "In our tests the cohesive energies of 22 transition metals missed by 0.4 eV per atom on average, and a compound carries its elements' errors in proportion.", "The states at the Fermi level are averaged over about 0.1 eV."], "caution": "Some of these results are doubtful; see the notes after them.", "values": {"formation_energy_eV_per_atom": -1.282, "energy_above_hull_meV_per_atom": 0, "cohesive_energy_eV_per_atom": 5.38, "band_gap_eV": 0.0, "states_at_fermi_level_per_eV_per_atom": 0.24, "unenhanced_sommerfeld_coefficient_mJ_per_K2_per_mol_of_atoms": 0.57, "density_g_per_cm3": 5.16, "volume_Å3_per_atom": 17.21, "magnetic_order": "none", "dimensions_of_bonding": 2, "is_polar": false, "nearest_neighbours_Å": {"Ti–C": 2.18, "Ti–Br": 2.63}, "neighbours": {"Ti": "3 C at 2.18 Å, 3 Br at 2.63 Å and 3 Ti at 2.85 Å [TiC₃Br₃ octahedron, angles 78 to 98°]", "C": "6 Ti at 2.18 Å", "Br": "3 Ti at 2.63 Å"}, "lowest_mixture_of_other_formulas": [{"formula": "Ti6CBr12", "space_group": "R-3", "share_of_atoms": 0.633, "formation_energy_eV_per_atom": -1.388, "structure_is_by_analogy": true}, {"formula": "Ti6C5", "space_group": "C2/m", "share_of_atoms": 0.367, "formation_energy_eV_per_atom": -1.009, "structure_is_from": "Alexandria"}], "energy_above_that_mixture_meV_per_atom": -33}, "structure": {"cell": {"a": 3.306, "c": 27.276}, "sites": [["Ti", "6c", 0, 0, 0.3722], ["C", "3a", 0, 0, 0], ["Br", "6c", 0, 0, 0.2279]], "relaxed_in": "r²SCAN+rVV10", "before_relaxation": {"source": "a calculated one from the Alexandria database", "space_group": "R-3m", "cell": {"a": 3.322, "c": 31.299}, "sites": [["Ti", "6c", 0, 0, 0.3673], ["C", "3a", 0, 0, 0], ["Br", "6c", 0, 0, 0.2408]]}}, "notes_on_the_results": {"notes": ["DFT reaches this structure both by itself and after a learned potential has taken the relaxation's first steps. No distortion of lower symmetry was looked for, except any that an order of spins or orbitals brings, so the crystal may be unstable against one.", "Through its 3 C and 3 Br, Ti shares edges with 9 Ti, and corners with 3 Ti (Ti–C–Ti 180°).", "The strongest bonds, judged by their lengths, form layers, and the shortest contact between those is Br–Br at 3.85 Å.", "The formation energy is relative to ω-Ti (lower in r²SCAN+rVV10 than its usual form), graphite and solid Br₂.", "Another structure of this formula, one built by analogy with a form of Ti₂CCl₂, in space group P-3m1, lies 1 meV per atom below the crystal, which counts as a tie, and has nearly the same volume.", "No lower state came from starting with parallel or opposed spins. The first, coarse run had moments, which died in the relaxation.", "It has no gap, as the valence and conduction bands overlap, by at least 0.61 eV."]}, "run_times": {"relaxation_and_ground_state": ["The learned potential PET-MAD, first guess at the structure, which DFT may not use (5 atoms): 10 s on 4 vCPUs (AMD EPYC).", "r²SCAN+rVV10 single point, 9 runs: from 8 s (5 atoms, 432 k-points, light settings) to 18 s (10 atoms, 256 k-points, spin-polarised, light settings) on 4 vCPUs (Intel Xeon), summing to 1.7 min.", "r²SCAN+rVV10 single point, 2 runs (10 atoms, 216 k-points, spin-polarised, light settings): 8 to 12 s each on 16 vCPUs (Intel Xeon).", "r²SCAN+rVV10 relaxation, 3 runs (5 atoms, 7 steps): from 9 s (432 k-points, spin-polarised) to 15 s (1,323 k-points) on 16 vCPUs (Intel Xeon), summing to 35 s.", "r²SCAN+rVV10 relaxation, 3 runs (5 atoms, 169 k-points): from 9 s (2 steps) to 21 s (spin-polarised, 7 steps) on 4 vCPUs (Intel Xeon), summing to 51 s.", "r²SCAN+rVV10 single point with band energies, 3 runs (5 atoms, 675 k-points): from 11 s (bands at 11 k-points) to 19 s (bands at 276 k-points) on 4 vCPUs (Intel Xeon), summing to 42 s.", "r²SCAN+rVV10 single point with band energies (5 atoms, 675 k-points, bands at 911 k-points): 9 s on 16 vCPUs (Intel Xeon).", "Together these used 31 vCPU-minutes."]}}